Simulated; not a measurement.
{"material": "amorphous Ta₀.₉Zn₀.₁O₂.₃₅ on 4H-SiC", "family": "amorphous insulators on GaN and silicon carbide", "design": {"channel": "4H-SiC", "host": "Ta", "guest": "Zn", "share": 0.1, "nitrogen": 0}, "what": "one periodic stack of amorphous Ta₀.₉Zn₀.₁O₂.₃₅ and 4H-SiC(0001), with two interfaces", "formula": "Ta26Zn3C120H24O80Si120", "method": "Quenched from the melt with the learned potential PET-MAD, and partly relaxed in r²SCAN with the channel's inner planes held. The barriers use this stack's line-up, HSE06 edges for the channel, and dielectric-dependent PBE0 edges for the vibrating glass. The channel is two mirrored halves, whose backs are capped with hydrogen and face each other across a gap.", "check_against_measurements": {"summary": "Barriers for holes were compared with 18 photoemission values from three groups, mostly of simple oxides on GaN. A change of insulator within one group's values was 0.63 eV off, against 1.03 eV for predicting no change, but among the metal oxides alone it was hardly better than predicting no change. Barriers for electrons failed the same check (1.6 eV off, no better than no change), and oxynitrides, the interface's own dipole and the other properties are unchecked.", "properties": {"barrier for holes": {"bar": "missed, with an error in a change of 0.63 eV, where 0.5 was allowed and predicting no change gives 1.03", "least_change_taken_as_resolved": "0.65 eV"}}, "failed": {"barrier for electrons": "an error in a change of 1.63 eV, against a bar of 0.50 and 1.60 for predicting no change"}}, "known_limit": "Against 12 measured cases on GaN and SiC, ten of this method's conduction edges were within about 0.8 eV, as often high as low. MgO's was about 3 eV too low, and that of an oxide of Al and Ti 1.5 eV too high. So a change in the barrier for electrons between insulators was no better than predicting none.", "caveats": ["By our own rule, a cell is partly crystallised if its cations' strongest Bragg peak is over half a perfect crystal's. Glassy ones have 0.15 to 0.4 of it, and some lie between.", "The hybrid's gaps of these glasses can miss those of real films by about 2 eV either way. Silica's is 9.9 eV against a measured 8.9 (Afanas'ev and Stesmans, 2000), and MgO's barriers on GaN are 2.3 eV for holes and 0.1 for electrons, against a measured 1.2 and 2.8 (Supardan and colleagues, 2019)."], "quench_ps": 14.1, "partly_crystallised": false, "strongest_bragg_peak_of_the_cations": 0.311, "barriers_ev": {"electrons": 0.256, "holes": 2.099}, "r2scan_gap_at_one_k_point_ev": 2.497, "largest_force_left_ev_angstrom": 0.107, "structure_from_learned_potential": {"lattice_angstrom": [[9.228, 5.328, 0.0], [-9.228, 5.328, 0.0], [0.0, 0.0, 45.627]], "sites_fractional": [["Si", 0.9957, 0.4994, 0.601], ["Si", 0.17, 0.8427, 0.6016], ["Si", 0.0058, 0.0071, 0.6016], ["Si", 0.1677, 0.3404, 0.6011], ["Si", 0.3293, 0.6681, 0.6011], ["Si", 0.3383, 0.1716, 0.5995], ["Si", 0.5035, 0.5057, 0.6004], ["Si", 0.6646, 0.8311, 0.5994], ["Si", 0.504, 0.9989, 0.6011], ["Si", 0.6697, 0.3346, 0.6019], ["Si", 0.8318, 0.6711, 0.6004], ["Si", 0.8347, 0.169, 0.5999], ["C", 0.1635, 0.6698, 0.588], ["C", 0.3385, 0.0035, 0.5869], ["C", 0.1698, 0.1731, 0.5871], ["C", 0.3347, 0.504, 0.5873], ["C", 0.498, 0.8318, 0.5866], ["C", 0.5049, 0.3382, 0.5875], ["C", 0.6673, 0.6688, 0.5854], ["C", 0.8348, 0.001, 0.5878], ["C", 0.6672, 0.1677, 0.587], ["C", 0.8324, 0.5026, 0.5874], ["C", 0.0017, 0.8382, 0.5877], ["C", 0.0005, 0.3359, 0.5864], ["Si", 0.1658, 0.6673, 0.546], ["Si", 0.3344, 0.0003, 0.5456], ["Si", 0.1669, 0.1679, 0.5457], ["Si", 0.3336, 0.5008, 0.5457], ["Si", 0.4991, 0.8326, 0.5454], ["Si", 0.5013, 0.3343, 0.5458], ["Si", 0.6666, 0.6669, 0.5449], ["Si", 0.8339, 0.0001, 0.5458], ["Si", 0.6663, 0.1668, 0.5456], ["Si", 0.833, 0.5003, 0.5458], ["Si", 0.0004, 0.8343, 0.5459], ["Si", 0.0002, 0.3338, 0.5454], ["C", 0.1667, 0.5, 0.5318], ["C", 0.3333, 0.8333, 0.5318], ["C", 0.1667, 1.0, 0.5318], ["C", 0.3333, 0.3333, 0.5318], ["C", 0.5, 0.6667, 0.5318], ["C", 0.5, 0.1667, 0.5318], ["C", 0.6667, 0.5, 0.5318], ["C", 0.8333, 0.8333, 0.5318], ["C", 0.6667, 1.0, 0.5318], ["C", 0.8333, 0.3333, 0.5318], ["C", 0.0, 0.6667, 0.5318], ["C", 0.0, 0.1667, 0.5318], ["Si", 0.1667, 0.5, 0.4902], ["Si", 0.3333, 0.8333, 0.4902], ["Si", 0.1667, 1.0, 0.4902], ["Si", 0.3333, 0.3333, 0.4902], ["Si", 0.5, 0.6667, 0.4902], ["Si", 0.5, 0.1667, 0.4902], ["Si", 0.6667, 0.5, 0.4902], ["Si", 0.8333, 0.8333, 0.4902], ["Si", 0.6667, 1.0, 0.4902], ["Si", 0.8333, 0.3333, 0.4902], ["Si", 0.0, 0.6667, 0.4902], ["Si", 0.0, 0.1667, 0.4902], ["C", 0.1667, 0.6667, 0.4764], ["C", 0.3333, 0.0, 0.4764], ["C", 0.1667, 0.1667, 0.4764], ["C", 0.3333, 0.5, 0.4764], ["C", 0.5, 0.8333, 0.4764], ["C", 0.5, 0.3333, 0.4764], ["C", 0.6667, 0.6667, 0.4764], ["C", 0.8333, 0.0, 0.4764], ["C", 0.6667, 0.1667, 0.4764], ["C", 0.8333, 0.5, 0.4764], ["C", 0.0, 0.8333, 0.4764], ["C", 0.0, 0.3333, 0.4764], ["Si", 0.1667, 0.6667, 0.435], ["Si", 0.3333, 0.0, 0.435], ["Si", 0.1667, 0.1667, 0.435], ["Si", 0.3333, 0.5, 0.435], ["Si", 0.5, 0.8333, 0.435], ["Si", 0.5, 0.3333, 0.435], ["Si", 0.6667, 0.6667, 0.435], ["Si", 0.8333, 0.0, 0.435], ["Si", 0.6667, 0.1667, 0.435], ["Si", 0.8333, 0.5, 0.435], ["Si", 0.0, 0.8333, 0.435], ["Si", 0.0, 0.3333, 0.435], ["C", 1.0, 0.5, 0.4214], ["C", 0.1667, 0.8333, 0.4214], ["C", 0.0, 0.0, 0.4214], ["C", 0.1667, 0.3333, 0.4214], ["C", 0.3333, 0.6667, 0.4214], ["C", 0.3333, 0.1667, 0.4214], ["C", 0.5, 0.5, 0.4214], ["C", 0.6667, 0.8333, 0.4214], ["C", 0.5, 1.0, 0.4214], ["C", 0.6667, 0.3333, 0.4214], ["C", 0.8333, 0.6667, 0.4214], ["C", 0.8333, 0.1667, 0.4214], ["Si", 1.0, 0.5, 0.3799], ["Si", 0.1667, 0.8333, 0.3799], ["Si", 0.0, 0.0, 0.3799], ["Si", 0.1667, 0.3333, 0.3799], ["Si", 0.3333, 0.6667, 0.3799], ["Si", 0.3333, 0.1667, 0.3799], ["Si", 0.5, 0.5, 0.3799], ["Si", 0.6667, 0.8333, 0.3799], ["Si", 0.5, 1.0, 0.3799], ["Si", 0.6667, 0.3333, 0.3799], ["Si", 0.8333, 0.6667, 0.3799], ["Si", 0.8333, 0.1667, 0.3799], ["C", 0.1667, 0.6667, 0.3661], ["C", 0.3333, 0.0, 0.3661], ["C", 0.1667, 0.1667, 0.3661], ["C", 0.3333, 0.5, 0.3661], ["C", 0.5, 0.8333, 0.3661], ["C", 0.5, 0.3333, 0.3661], ["C", 0.6667, 0.6667, 0.3661], ["C", 0.8333, 0.0, 0.3661], ["C", 0.6667, 0.1667, 0.3661], ["C", 0.8333, 0.5, 0.3661], ["C", 0.0, 0.8333, 0.3661], ["C", 0.0, 0.3333, 0.3661], ["H", 0.1667, 0.6667, 0.3426], ["H", 0.3333, 0.0, 0.3426], ["H", 0.1667, 0.1667, 0.3426], ["H", 0.3333, 0.5, 0.3426], ["H", 0.5, 0.8333, 0.3426], ["H", 0.5, 0.3333, 0.3426], ["H", 0.6667, 0.6667, 0.3426], ["H", 0.8333, 0.0, 0.3426], ["H", 0.6667, 0.1667, 0.3426], ["H", 0.8333, 0.5, 0.3426], ["H", 0.0, 0.8333, 0.3426], ["H", 0.0, 0.3333, 0.3426], ["Si", 0.9976, 0.4971, 0.9999], ["Si", 0.1646, 0.8386, 0.9995], ["Si", 0.0, 0.0011, 0.0007], ["Si", 0.1636, 0.3316, 0.001], ["Si", 0.3367, 0.67, 0.9996], ["Si", 0.3304, 0.1647, 0.0001], ["Si", 0.492, 0.4949, 0.9983], ["Si", 0.6658, 0.8372, 0.9998], ["Si", 0.4983, 0.9987, 0.0004], ["Si", 0.6683, 0.3372, 0.9988], ["Si", 0.8324, 0.6668, 0.9999], ["Si", 0.8339, 0.1683, 0.001], ["C", 0.1663, 0.6683, 0.0118], ["C", 0.3332, 0.0003, 0.0141], ["C", 0.1658, 0.167, 0.0146], ["C", 0.3308, 0.5003, 0.0135], ["C", 0.5005, 0.8343, 0.0146], ["C", 0.4995, 0.3332, 0.0127], ["C", 0.6625, 0.6656, 0.0117], ["C", 0.8326, 0.0003, 0.0139], ["C", 0.6655, 0.1684, 0.0129], ["C", 0.8335, 0.5011, 0.014], ["C", 0.9968, 0.8331, 0.0142], ["C", 0.9997, 0.334, 0.0148], ["Si", 0.1666, 0.6671, 0.0544], ["Si", 0.3333, 0.0, 0.0552], ["Si", 0.1666, 0.1667, 0.0555], ["Si", 0.3332, 0.5002, 0.055], ["Si", 0.5001, 0.8334, 0.0554], ["Si", 0.5001, 0.3334, 0.0546], ["Si", 0.6656, 0.6662, 0.0544], ["Si", 0.8331, 0.9998, 0.0552], ["Si", 0.6662, 0.1673, 0.0548], ["Si", 0.8334, 0.5002, 0.0551], ["Si", 0.9994, 0.8331, 0.0552], ["Si", 0.0001, 0.3336, 0.0556], ["C", 0.1667, 0.5, 0.0689], ["C", 0.3333, 0.8333, 0.0689], ["C", 0.1667, 1.0, 0.0689], ["C", 0.3333, 0.3333, 0.0689], ["C", 0.5, 0.6667, 0.0689], ["C", 0.5, 0.1667, 0.0689], ["C", 0.6667, 0.5, 0.0689], ["C", 0.8333, 0.8333, 0.0689], ["C", 0.6667, 1.0, 0.0689], ["C", 0.8333, 0.3333, 0.0689], ["C", 0.0, 0.6667, 0.0689], ["C", 0.0, 0.1667, 0.0689], ["Si", 0.1667, 0.5, 0.1104], ["Si", 0.3333, 0.8333, 0.1104], ["Si", 0.1667, 1.0, 0.1104], ["Si", 0.3333, 0.3333, 0.1104], ["Si", 0.5, 0.6667, 0.1104], ["Si", 0.5, 0.1667, 0.1104], ["Si", 0.6667, 0.5, 0.1104], ["Si", 0.8333, 0.8333, 0.1104], ["Si", 0.6667, 1.0, 0.1104], ["Si", 0.8333, 0.3333, 0.1104], ["Si", 0.0, 0.6667, 0.1104], ["Si", 0.0, 0.1667, 0.1104], ["C", 0.1667, 0.6667, 0.1242], ["C", 0.3333, 0.0, 0.1242], ["C", 0.1667, 0.1667, 0.1242], ["C", 0.3333, 0.5, 0.1242], ["C", 0.5, 0.8333, 0.1242], ["C", 0.5, 0.3333, 0.1242], ["C", 0.6667, 0.6667, 0.1242], ["C", 0.8333, 0.0, 0.1242], ["C", 0.6667, 0.1667, 0.1242], ["C", 0.8333, 0.5, 0.1242], ["C", 0.0, 0.8333, 0.1242], ["C", 0.0, 0.3333, 0.1242], ["Si", 0.1667, 0.6667, 0.1656], ["Si", 0.3333, 0.0, 0.1656], ["Si", 0.1667, 0.1667, 0.1656], ["Si", 0.3333, 0.5, 0.1656], ["Si", 0.5, 0.8333, 0.1656], ["Si", 0.5, 0.3333, 0.1656], ["Si", 0.6667, 0.6667, 0.1656], ["Si", 0.8333, 0.0, 0.1656], ["Si", 0.6667, 0.1667, 0.1656], ["Si", 0.8333, 0.5, 0.1656], ["Si", 0.0, 0.8333, 0.1656], ["Si", 0.0, 0.3333, 0.1656], ["C", 1.0, 0.5, 0.1792], ["C", 0.1667, 0.8333, 0.1792], ["C", 0.0, 0.0, 0.1792], ["C", 0.1667, 0.3333, 0.1792], ["C", 0.3333, 0.6667, 0.1792], ["C", 0.3333, 0.1667, 0.1792], ["C", 0.5, 0.5, 0.1792], ["C", 0.6667, 0.8333, 0.1792], ["C", 0.5, 1.0, 0.1792], ["C", 0.6667, 0.3333, 0.1792], ["C", 0.8333, 0.6667, 0.1792], ["C", 0.8333, 0.1667, 0.1792], ["Si", 1.0, 0.5, 0.2207], ["Si", 0.1667, 0.8333, 0.2207], ["Si", 0.0, 0.0, 0.2207], ["Si", 0.1667, 0.3333, 0.2207], ["Si", 0.3333, 0.6667, 0.2207], ["Si", 0.3333, 0.1667, 0.2207], ["Si", 0.5, 0.5, 0.2207], ["Si", 0.6667, 0.8333, 0.2207], ["Si", 0.5, 1.0, 0.2207], ["Si", 0.6667, 0.3333, 0.2207], ["Si", 0.8333, 0.6667, 0.2207], ["Si", 0.8333, 0.1667, 0.2207], ["C", 0.1667, 0.6667, 0.2346], ["C", 0.3333, 0.0, 0.2346], ["C", 0.1667, 0.1667, 0.2346], ["C", 0.3333, 0.5, 0.2346], ["C", 0.5, 0.8333, 0.2346], ["C", 0.5, 0.3333, 0.2346], ["C", 0.6667, 0.6667, 0.2346], ["C", 0.8333, 0.0, 0.2346], ["C", 0.6667, 0.1667, 0.2346], ["C", 0.8333, 0.5, 0.2346], ["C", 0.0, 0.8333, 0.2346], ["C", 0.0, 0.3333, 0.2346], ["H", 0.1667, 0.6667, 0.258], ["H", 0.3333, 0.0, 0.258], ["H", 0.1667, 0.1667, 0.258], ["H", 0.3333, 0.5, 0.258], ["H", 0.5, 0.8333, 0.258], ["H", 0.5, 0.3333, 0.258], ["H", 0.6667, 0.6667, 0.258], ["H", 0.8333, 0.0, 0.258], ["H", 0.6667, 0.1667, 0.258], ["H", 0.8333, 0.5, 0.258], ["H", 0.0, 0.8333, 0.258], ["H", 0.0, 0.3333, 0.258], ["O", 0.6073, 0.1344, 0.7445], ["O", 0.2548, 0.9339, 0.9111], ["O", 0.8318, 0.1729, 0.6356], ["Ta", 0.6102, 0.9198, 0.6686], ["O", 0.5817, 0.8639, 0.7731], ["Ta", 0.1585, 0.5038, 0.6639], ["O", 0.4959, 0.9802, 0.9648], ["O", 0.8555, 0.0725, 0.7448], ["O", 0.6883, 0.362, 0.963], ["O", 0.8767, 0.3719, 0.9136], ["O", 0.6647, 0.1203, 0.8096], ["O", 0.4116, 0.2509, 0.7318], ["O", 0.2352, 0.2223, 0.6872], ["O", 0.4125, 0.3867, 0.8067], ["O", 0.3392, 0.1721, 0.635], ["O", 0.6149, 0.8004, 0.9103], ["Zn", 0.8379, 0.934, 0.935], ["Ta", 0.1924, 0.0633, 0.6633], ["O", 0.6679, 0.718, 0.856], ["O", 0.1696, 0.3269, 0.7353], ["O", 0.1609, 0.8652, 0.9648], ["O", 0.6759, 0.797, 0.6868], ["O", 0.0042, 0.0021, 0.965], ["O", 0.727, 0.3353, 0.7012], ["O", 0.2927, 0.5117, 0.6912], ["O", 0.0349, 0.0289, 0.6374], ["O", 0.9834, 0.9284, 0.8475], ["O", 0.7073, 0.2468, 0.8671], ["Ta", 0.8339, 0.7487, 0.8311], ["O", 0.7561, 0.5083, 0.9012], ["O", 0.458, 0.5145, 0.7477], ["O", 0.9832, 0.4786, 0.637], ["O", 0.1275, 0.6639, 0.6835], ["O", 0.6795, 0.664, 0.7999], ["Ta", 0.7888, 0.3789, 0.7406], ["O", 0.46, 0.4716, 0.9629], ["O", 0.8114, 0.6245, 0.6888], ["O", 0.155, 0.329, 0.9648], ["O", 0.8139, 0.6756, 0.6357], ["O", 0.3403, 0.5269, 0.8511], ["Ta", 0.995, 0.7115, 0.7033], ["O", 0.364, 0.6865, 0.9638], ["O", 0.4171, 0.0591, 0.8562], ["O", 0.961, 0.7914, 0.7978], ["O", 0.8935, 0.3125, 0.7621], ["O", 0.6873, 0.3283, 0.638], ["Zn", 0.9694, 0.0601, 0.878], ["O", 0.6719, 0.4234, 0.7658], ["Ta", 0.1665, 0.008, 0.9363], ["O", 0.027, 0.6681, 0.9236], ["Ta", 0.5525, 0.4973, 0.7798], ["O", 0.9875, 0.366, 0.6847], ["O", 0.9997, 0.9416, 0.9114], ["O", 0.9033, 0.394, 0.8321], ["O", 0.5299, 0.4883, 0.6909], ["O", 0.4449, 0.514, 0.9029], ["O", 0.3114, 0.1552, 0.9649], ["Ta", 0.0275, 0.2242, 0.7626], ["O", 0.8483, 0.1773, 0.9657], ["O", 0.1667, 0.3675, 0.6368], ["O", 0.3048, 0.6632, 0.6373], ["O", 0.9814, 0.4747, 0.9639], ["Ta", 0.5741, 0.0357, 0.8704], ["O", 0.1642, 0.413, 0.9158], ["O", 0.4808, 0.8346, 0.8594], ["O", 0.2531, 0.205, 0.916], ["O", 0.6529, 0.8156, 0.6354], ["Ta", 0.2277, 0.0013, 0.8439], ["O", 0.9941, 0.8076, 0.7392], ["Ta", 0.6644, 0.6404, 0.6649], ["O", 0.2787, 0.9528, 0.7479], ["O", 0.2407, 0.9761, 0.8049], ["Ta", 0.836, 0.5138, 0.938], ["Ta", 0.425, 0.0906, 0.7251], ["O", 0.4476, 0.8478, 0.6904], ["Ta", 0.8444, 0.1958, 0.8312], ["O", 0.8857, 0.1088, 0.7985], ["Ta", 0.1741, 0.7339, 0.8965], ["Ta", 0.2321, 0.347, 0.8322], ["Ta", 0.9804, 0.2996, 0.9352], ["Ta", 0.857, 0.449, 0.8705], ["O", 0.3424, 0.7235, 0.9081], ["O", 0.0723, 0.899, 0.6872], ["O", 0.153, 0.8146, 0.8606], ["Zn", 0.3026, 0.8407, 0.6638], ["O", 0.5152, 0.9784, 0.6368], ["O", 0.9166, 0.1316, 0.9138], ["O", 0.0994, 0.0865, 0.7692], ["O", 0.7611, 0.0431, 0.86], ["O", 0.3586, 0.0465, 0.6865], ["Ta", 0.3525, 0.3935, 0.7118], ["Ta", 0.3178, 0.3884, 0.931], ["O", 0.143, 0.3466, 0.7968], ["O", 0.5183, 0.5235, 0.6359], ["Ta", 0.6989, 0.0483, 0.7716], ["O", 0.6652, 0.8541, 0.9633], ["O", 0.7168, 0.1038, 0.6848], ["Ta", 0.5014, 0.6797, 0.876], ["O", 0.2502, 0.1901, 0.848], ["O", 0.8416, 0.5967, 0.8473], ["O", 0.5534, 0.0104, 0.9099], ["O", 0.0582, 0.5505, 0.8762], ["Ta", 0.1028, 0.9183, 0.7709], ["O", 0.8328, 0.6571, 0.9637], ["Ta", 0.4979, 0.8419, 0.9377], ["O", 0.9478, 0.5535, 0.7327], ["O", 0.0405, 0.2441, 0.8507], ["O", 0.1837, 0.8745, 0.637], ["Ta", 0.8063, 0.2908, 0.6653]]}, "structure_after_r2scan": {"lattice_angstrom": [[9.228, 5.328, 0.0], [-9.228, 5.328, 0.0], [0.0, 0.0, 45.627]], "sites_fractional": [["Si", 0.9955, 0.497, 0.6013], ["Si", 0.1673, 0.839, 0.6011], ["Si", 0.0029, 0.0042, 0.6007], ["Si", 0.1671, 0.3377, 0.6006], ["Si", 0.3303, 0.6667, 0.6016], ["Si", 0.3355, 0.1683, 0.6001], ["Si", 0.5027, 0.5042, 0.6002], ["Si", 0.6664, 0.8321, 0.5996], ["Si", 0.5031, 0.9968, 0.6017], ["Si", 0.6698, 0.3327, 0.6018], ["Si", 0.8304, 0.6686, 0.6005], ["Si", 0.8351, 0.1677, 0.5984], ["C", 0.1638, 0.6674, 0.5884], ["C", 0.3376, 0.0013, 0.5872], ["C", 0.1688, 0.171, 0.5869], ["C", 0.3343, 0.5027, 0.5874], ["C", 0.4981, 0.8307, 0.5871], ["C", 0.5034, 0.3356, 0.5881], ["C", 0.6667, 0.668, 0.5855], ["C", 0.8343, 0.0, 0.5869], ["C", 0.6657, 0.1654, 0.587], ["C", 0.8327, 0.5012, 0.5876], ["C", 0.9997, 0.8352, 0.5873], ["C", 0.001, 0.3351, 0.586], ["Si", 0.1658, 0.6666, 0.5461], ["Si", 0.3346, 0.0001, 0.5458], ["Si", 0.1668, 0.1677, 0.5456], ["Si", 0.3336, 0.5007, 0.5457], ["Si", 0.499, 0.8324, 0.5456], ["Si", 0.5011, 0.3338, 0.5459], ["Si", 0.6666, 0.6668, 0.545], ["Si", 0.8338, 0.9996, 0.5454], ["Si", 0.6656, 0.1662, 0.5456], ["Si", 0.8331, 0.5001, 0.5458], ["Si", 0.9998, 0.8335, 0.5458], ["Si", 0.0005, 0.3339, 0.5452], ["C", 0.1667, 0.5, 0.5318], ["C", 0.3333, 0.8333, 0.5318], ["C", 0.1667, 1.0, 0.5318], ["C", 0.3333, 0.3333, 0.5318], ["C", 0.5, 0.6667, 0.5318], ["C", 0.5, 0.1667, 0.5318], ["C", 0.6667, 0.5, 0.5318], ["C", 0.8333, 0.8333, 0.5318], ["C", 0.6667, 1.0, 0.5318], ["C", 0.8333, 0.3333, 0.5318], ["C", 0.0, 0.6667, 0.5318], ["C", 0.0, 0.1667, 0.5318], ["Si", 0.1667, 0.5, 0.4902], ["Si", 0.3333, 0.8333, 0.4902], ["Si", 0.1667, 1.0, 0.4902], ["Si", 0.3333, 0.3333, 0.4902], ["Si", 0.5, 0.6667, 0.4902], ["Si", 0.5, 0.1667, 0.4902], ["Si", 0.6667, 0.5, 0.4902], ["Si", 0.8333, 0.8333, 0.4902], ["Si", 0.6667, 1.0, 0.4902], ["Si", 0.8333, 0.3333, 0.4902], ["Si", 0.0, 0.6667, 0.4902], ["Si", 0.0, 0.1667, 0.4902], ["C", 0.1667, 0.6667, 0.4764], ["C", 0.3333, 0.0, 0.4764], ["C", 0.1667, 0.1667, 0.4764], ["C", 0.3333, 0.5, 0.4764], ["C", 0.5, 0.8333, 0.4764], ["C", 0.5, 0.3333, 0.4764], ["C", 0.6667, 0.6667, 0.4764], ["C", 0.8333, 0.0, 0.4764], ["C", 0.6667, 0.1667, 0.4764], ["C", 0.8333, 0.5, 0.4764], ["C", 0.0, 0.8333, 0.4764], ["C", 0.0, 0.3333, 0.4764], ["Si", 0.1667, 0.6667, 0.435], ["Si", 0.3333, 0.0, 0.435], ["Si", 0.1667, 0.1667, 0.435], ["Si", 0.3333, 0.5, 0.435], ["Si", 0.5, 0.8333, 0.435], ["Si", 0.5, 0.3333, 0.435], ["Si", 0.6667, 0.6667, 0.435], ["Si", 0.8333, 0.0, 0.435], ["Si", 0.6667, 0.1667, 0.435], ["Si", 0.8333, 0.5, 0.435], ["Si", 0.0, 0.8333, 0.435], ["Si", 0.0, 0.3333, 0.435], ["C", 1.0, 0.5, 0.4214], ["C", 0.1667, 0.8333, 0.4214], ["C", 0.0, 0.0, 0.4214], ["C", 0.1667, 0.3333, 0.4214], ["C", 0.3333, 0.6667, 0.4214], ["C", 0.3333, 0.1667, 0.4214], ["C", 0.5, 0.5, 0.4214], ["C", 0.6667, 0.8333, 0.4214], ["C", 0.5, 1.0, 0.4214], ["C", 0.6667, 0.3333, 0.4214], ["C", 0.8333, 0.6667, 0.4214], ["C", 0.8333, 0.1667, 0.4214], ["Si", 1.0, 0.5, 0.3799], ["Si", 0.1667, 0.8333, 0.3799], ["Si", 0.0, 0.0, 0.3799], ["Si", 0.1667, 0.3333, 0.3799], ["Si", 0.3333, 0.6667, 0.3799], ["Si", 0.3333, 0.1667, 0.3799], ["Si", 0.5, 0.5, 0.3799], ["Si", 0.6667, 0.8333, 0.3799], ["Si", 0.5, 1.0, 0.3799], ["Si", 0.6667, 0.3333, 0.3799], ["Si", 0.8333, 0.6667, 0.3799], ["Si", 0.8333, 0.1667, 0.3799], ["C", 0.1667, 0.6667, 0.3661], ["C", 0.3333, 0.0, 0.3661], ["C", 0.1667, 0.1667, 0.3661], ["C", 0.3333, 0.5, 0.3661], ["C", 0.5, 0.8333, 0.3661], ["C", 0.5, 0.3333, 0.3661], ["C", 0.6667, 0.6667, 0.3661], ["C", 0.8333, 0.0, 0.3661], ["C", 0.6667, 0.1667, 0.3661], ["C", 0.8333, 0.5, 0.3661], ["C", 0.0, 0.8333, 0.3661], ["C", 0.0, 0.3333, 0.3661], ["H", 0.1667, 0.6667, 0.3426], ["H", 0.3333, 0.0, 0.3426], ["H", 0.1667, 0.1667, 0.3426], ["H", 0.3333, 0.5, 0.3426], ["H", 0.5, 0.8333, 0.3426], ["H", 0.5, 0.3333, 0.3426], ["H", 0.6667, 0.6667, 0.3426], ["H", 0.8333, 0.0, 0.3426], ["H", 0.6667, 0.1667, 0.3426], ["H", 0.8333, 0.5, 0.3426], ["H", 0.0, 0.8333, 0.3426], ["H", 0.0, 0.3333, 0.3426], ["Si", 0.9975, 0.4946, 0.9999], ["Si", 0.1658, 0.8364, 0.9994], ["Si", 0.0, 0.9983, 0.0005], ["Si", 0.1632, 0.3288, 0.0017], ["Si", 0.3362, 0.6667, 0.0003], ["Si", 0.3299, 0.1643, 0.9993], ["Si", 0.4924, 0.4932, 0.9987], ["Si", 0.6663, 0.8344, 0.0004], ["Si", 0.4985, 0.9958, 0.9999], ["Si", 0.6677, 0.334, 0.9989], ["Si", 0.8323, 0.6634, 0.9995], ["Si", 0.8342, 0.1657, 0.0011], ["C", 0.1661, 0.6663, 0.0117], ["C", 0.334, 0.9999, 0.0134], ["C", 0.1656, 0.1642, 0.0146], ["C", 0.3306, 0.4978, 0.0139], ["C", 0.5005, 0.8323, 0.0147], ["C", 0.4992, 0.3309, 0.0126], ["C", 0.6634, 0.6635, 0.0117], ["C", 0.8333, 0.9983, 0.0139], ["C", 0.6654, 0.1655, 0.0126], ["C", 0.8332, 0.4986, 0.0139], ["C", 0.9973, 0.8304, 0.0138], ["C", 0.9994, 0.332, 0.0148], ["Si", 0.1664, 0.6666, 0.0544], ["Si", 0.3336, 0.0003, 0.0549], ["Si", 0.1665, 0.166, 0.0554], ["Si", 0.333, 0.4997, 0.0552], ["Si", 0.5002, 0.8332, 0.0555], ["Si", 0.4998, 0.3327, 0.0545], ["Si", 0.6658, 0.6658, 0.0544], ["Si", 0.8334, 0.9995, 0.0553], ["Si", 0.666, 0.1666, 0.0547], ["Si", 0.8333, 0.4998, 0.055], ["Si", 0.9994, 0.8325, 0.055], ["Si", 0.9999, 0.3333, 0.0556], ["C", 0.1667, 0.5, 0.0689], ["C", 0.3333, 0.8333, 0.0689], ["C", 0.1667, 1.0, 0.0689], ["C", 0.3333, 0.3333, 0.0689], ["C", 0.5, 0.6667, 0.0689], ["C", 0.5, 0.1667, 0.0689], ["C", 0.6667, 0.5, 0.0689], ["C", 0.8333, 0.8333, 0.0689], ["C", 0.6667, 1.0, 0.0689], ["C", 0.8333, 0.3333, 0.0689], ["C", 0.0, 0.6667, 0.0689], ["C", 0.0, 0.1667, 0.0689], ["Si", 0.1667, 0.5, 0.1104], ["Si", 0.3333, 0.8333, 0.1104], ["Si", 0.1667, 1.0, 0.1104], ["Si", 0.3333, 0.3333, 0.1104], ["Si", 0.5, 0.6667, 0.1104], ["Si", 0.5, 0.1667, 0.1104], ["Si", 0.6667, 0.5, 0.1104], ["Si", 0.8333, 0.8333, 0.1104], ["Si", 0.6667, 1.0, 0.1104], ["Si", 0.8333, 0.3333, 0.1104], ["Si", 0.0, 0.6667, 0.1104], ["Si", 0.0, 0.1667, 0.1104], ["C", 0.1667, 0.6667, 0.1242], ["C", 0.3333, 0.0, 0.1242], ["C", 0.1667, 0.1667, 0.1242], ["C", 0.3333, 0.5, 0.1242], ["C", 0.5, 0.8333, 0.1242], ["C", 0.5, 0.3333, 0.1242], ["C", 0.6667, 0.6667, 0.1242], ["C", 0.8333, 0.0, 0.1242], ["C", 0.6667, 0.1667, 0.1242], ["C", 0.8333, 0.5, 0.1242], ["C", 0.0, 0.8333, 0.1242], ["C", 0.0, 0.3333, 0.1242], ["Si", 0.1667, 0.6667, 0.1656], ["Si", 0.3333, 0.0, 0.1656], ["Si", 0.1667, 0.1667, 0.1656], ["Si", 0.3333, 0.5, 0.1656], ["Si", 0.5, 0.8333, 0.1656], ["Si", 0.5, 0.3333, 0.1656], ["Si", 0.6667, 0.6667, 0.1656], ["Si", 0.8333, 0.0, 0.1656], ["Si", 0.6667, 0.1667, 0.1656], ["Si", 0.8333, 0.5, 0.1656], ["Si", 0.0, 0.8333, 0.1656], ["Si", 0.0, 0.3333, 0.1656], ["C", 1.0, 0.5, 0.1792], ["C", 0.1667, 0.8333, 0.1792], ["C", 0.0, 0.0, 0.1792], ["C", 0.1667, 0.3333, 0.1792], ["C", 0.3333, 0.6667, 0.1792], ["C", 0.3333, 0.1667, 0.1792], ["C", 0.5, 0.5, 0.1792], ["C", 0.6667, 0.8333, 0.1792], ["C", 0.5, 1.0, 0.1792], ["C", 0.6667, 0.3333, 0.1792], ["C", 0.8333, 0.6667, 0.1792], ["C", 0.8333, 0.1667, 0.1792], ["Si", 1.0, 0.5, 0.2207], ["Si", 0.1667, 0.8333, 0.2207], ["Si", 0.0, 0.0, 0.2207], ["Si", 0.1667, 0.3333, 0.2207], ["Si", 0.3333, 0.6667, 0.2207], ["Si", 0.3333, 0.1667, 0.2207], ["Si", 0.5, 0.5, 0.2207], ["Si", 0.6667, 0.8333, 0.2207], ["Si", 0.5, 1.0, 0.2207], ["Si", 0.6667, 0.3333, 0.2207], ["Si", 0.8333, 0.6667, 0.2207], ["Si", 0.8333, 0.1667, 0.2207], ["C", 0.1667, 0.6667, 0.2346], ["C", 0.3333, 0.0, 0.2346], ["C", 0.1667, 0.1667, 0.2346], ["C", 0.3333, 0.5, 0.2346], ["C", 0.5, 0.8333, 0.2346], ["C", 0.5, 0.3333, 0.2346], ["C", 0.6667, 0.6667, 0.2346], ["C", 0.8333, 0.0, 0.2346], ["C", 0.6667, 0.1667, 0.2346], ["C", 0.8333, 0.5, 0.2346], ["C", 0.0, 0.8333, 0.2346], ["C", 0.0, 0.3333, 0.2346], ["H", 0.1667, 0.6667, 0.258], ["H", 0.3333, 0.0, 0.258], ["H", 0.1667, 0.1667, 0.258], ["H", 0.3333, 0.5, 0.258], ["H", 0.5, 0.8333, 0.258], ["H", 0.5, 0.3333, 0.258], ["H", 0.6667, 0.6667, 0.258], ["H", 0.8333, 0.0, 0.258], ["H", 0.6667, 0.1667, 0.258], ["H", 0.8333, 0.5, 0.258], ["H", 0.0, 0.8333, 0.258], ["H", 0.0, 0.3333, 0.258], ["O", 0.6168, 0.1085, 0.7447], ["O", 0.2458, 0.9252, 0.9078], ["O", 0.8361, 0.1724, 0.634], ["Ta", 0.6151, 0.9176, 0.6696], ["O", 0.5903, 0.8403, 0.7742], ["Ta", 0.1686, 0.4956, 0.6651], ["O", 0.4952, 0.9728, 0.9641], ["O", 0.8627, 0.0467, 0.7456], ["O", 0.6856, 0.3543, 0.9628], ["O", 0.8796, 0.3599, 0.9142], ["O", 0.6747, 0.0991, 0.8102], ["O", 0.4208, 0.2171, 0.7259], ["O", 0.2236, 0.1987, 0.6874], ["O", 0.4197, 0.3556, 0.8072], ["O", 0.3278, 0.1617, 0.6355], ["O", 0.6114, 0.7745, 0.9115], ["Zn", 0.8327, 0.9161, 0.9353], ["Ta", 0.1757, 0.0407, 0.6626], ["O", 0.6791, 0.6904, 0.8572], ["O", 0.178, 0.305, 0.7359], ["O", 0.1669, 0.8632, 0.9642], ["O", 0.6444, 0.7676, 0.6873], ["O", 0.0038, 0.9962, 0.9645], ["O", 0.714, 0.2932, 0.6996], ["O", 0.2944, 0.4887, 0.6917], ["O", 0.0238, 0.0194, 0.6364], ["O", 0.9924, 0.9042, 0.8478], ["O", 0.728, 0.2213, 0.8667], ["Ta", 0.8459, 0.727, 0.8307], ["O", 0.7575, 0.4884, 0.9004], ["O", 0.466, 0.4791, 0.7478], ["O", 0.9834, 0.473, 0.6376], ["O", 0.1398, 0.6615, 0.6839], ["O", 0.6895, 0.6369, 0.8001], ["Ta", 0.7845, 0.344, 0.7393], ["O", 0.4615, 0.4697, 0.9634], ["O", 0.8036, 0.6012, 0.6886], ["O", 0.1536, 0.3195, 0.9655], ["O", 0.8099, 0.6691, 0.6359], ["O", 0.3517, 0.502, 0.8513], ["Ta", 0.9928, 0.6938, 0.7019], ["O", 0.363, 0.6796, 0.9645], ["O", 0.4344, 0.0375, 0.8547], ["O", 0.9746, 0.7727, 0.7973], ["O", 0.9044, 0.2936, 0.7602], ["O", 0.6896, 0.3255, 0.6379], ["Zn", 0.9736, 0.038, 0.8779], ["O", 0.6736, 0.3884, 0.7662], ["Ta", 0.1598, 0.9953, 0.9355], ["O", 0.0251, 0.6592, 0.923], ["Ta", 0.5605, 0.4678, 0.7804], ["O", 0.9926, 0.3646, 0.685], ["O", 0.9882, 0.9173, 0.9117], ["O", 0.9166, 0.3764, 0.8326], ["O", 0.5258, 0.4607, 0.6892], ["O", 0.4466, 0.4862, 0.9041], ["O", 0.31, 0.1614, 0.9634], ["Ta", 0.0344, 0.2018, 0.7628], ["O", 0.8489, 0.1718, 0.9657], ["O", 0.1685, 0.3632, 0.6366], ["O", 0.3123, 0.6638, 0.6385], ["O", 0.9804, 0.4697, 0.9638], ["Ta", 0.5857, 0.007, 0.8695], ["O", 0.1719, 0.4012, 0.917], ["O", 0.4888, 0.8045, 0.8604], ["O", 0.2386, 0.1828, 0.9142], ["O", 0.6632, 0.8263, 0.6356], ["Ta", 0.2432, 0.9812, 0.8444], ["O", 0.016, 0.789, 0.7386], ["Ta", 0.6597, 0.624, 0.6654], ["O", 0.2975, 0.933, 0.748], ["O", 0.2556, 0.9635, 0.8051], ["Ta", 0.8353, 0.5036, 0.9382], ["Ta", 0.4332, 0.0492, 0.7211], ["O", 0.4715, 0.8988, 0.6965], ["Ta", 0.8559, 0.1788, 0.832], ["O", 0.895, 0.0915, 0.7987], ["Ta", 0.1745, 0.7208, 0.8966], ["Ta", 0.244, 0.3235, 0.8325], ["Ta", 0.9836, 0.2864, 0.9353], ["Ta", 0.8649, 0.4286, 0.8713], ["O", 0.3397, 0.7154, 0.9099], ["O", 0.0385, 0.872, 0.6847], ["O", 0.1651, 0.7898, 0.8582], ["Zn", 0.3067, 0.8369, 0.6627], ["O", 0.5139, 0.9759, 0.6383], ["O", 0.9215, 0.1206, 0.9137], ["O", 0.1085, 0.0632, 0.7684], ["O", 0.771, 0.0142, 0.8592], ["O", 0.3236, 0.0112, 0.6855], ["Ta", 0.3565, 0.3594, 0.7119], ["Ta", 0.3164, 0.3639, 0.9329], ["O", 0.153, 0.3219, 0.7972], ["O", 0.5153, 0.5229, 0.6359], ["Ta", 0.7058, 0.0249, 0.7722], ["O", 0.6658, 0.849, 0.9636], ["O", 0.7547, 0.0915, 0.6825], ["Ta", 0.514, 0.6519, 0.8771], ["O", 0.2598, 0.1668, 0.8493], ["O", 0.8545, 0.5759, 0.8469], ["O", 0.5621, 0.9931, 0.909], ["O", 0.0643, 0.5325, 0.8772], ["Ta", 0.1203, 0.9001, 0.7709], ["O", 0.832, 0.65, 0.9632], ["Ta", 0.4978, 0.83, 0.9385], ["O", 0.9308, 0.5232, 0.7294], ["O", 0.049, 0.2196, 0.8508], ["O", 0.1759, 0.8641, 0.6366], ["Ta", 0.8162, 0.289, 0.6633]]}, "definitions": "The barrier for holes is the channel's valence edge less the insulator's, and that for electrons is the insulator's conduction edge less the channel's. By our own rule, the glass's valence edge passes over one filled level for every 20 anions, which in oxides usually puts it 0.2 to 0.7 eV under the highest, and with nitrogen can put it further. Its conduction edge passes over up to as many empty levels that are spread over fewer than ten atoms.", "run_times": ["r²SCAN and HSE06 on the channel's crystal (8 atoms): 8 s on 16 vCPUs (Intel Xeon).", "melt, quench and vibrations of the glass with PET-MAD, 6 runs (97 atoms): 1,126 to 2,137 s each on 4 vCPUs (AMD EPYC, Intel Xeon).", "r²SCAN relaxation of the glass in the DFT code, 6 runs (97 atoms): 200 to 840 s each on 16 vCPUs (Intel Xeon).", "levels of the glass in the DFT code, once with HSE06 and twice with dielectric-dependent PBE0, 6 runs (97 atoms): 305 to 624 s each on 16 vCPUs (Intel Xeon).", "melt and quench of the insulator on the channel with PET-MAD, 10 runs (277 atoms): 1,338 to 4,144 s each on 16 vCPUs (AMD EPYC).", "r²SCAN relaxation of the stack in the DFT code, 10 runs (373 atoms): 227 to 545 s each on 16 vCPUs (Intel Xeon)."]}